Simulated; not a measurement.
{"title": "Br• breaking the last Ge–Ge back bond of (*Ge)GeF₃, on Ge(111), with one F on each top Ge atom (after 2 F₂)", "sort": "a radical's attack on the last back bond", "process": "chemical etching, by neutral molecules or atoms in a vacuum, with no ions, light or solvent", "equation": "(*Ge)GeF₃ + Br(g) → *Ge• + GeBrF₃(g)", "notation": "A star marks an atom that is bound to the rest of the solid, a dot a dangling bond, and (g) one molecule or atom in the gas.", "surface": "Ge(111), with one F on each top Ge atom. It was made from the H-ended face, with F in place of each H. The surface had already been through (*Ge)₃GeF + F₂(g) → (*Ge)₂GeF₂ + *GeF. Then came (*Ge)₂GeF₂ + F₂(g) → (*Ge)GeF₃ + *GeF. Each earlier step gave the lowest such product that a search found, whatever its barrier. A freer search of one of those steps ended with another bond broken, and the search for this step didn't start from that form, whatever its energy.", "molecules": ["Br, bromine atom"], "series": [{"series": "A radical breaks one of a surface atom's bonds (the surface: Ge(111), with one F on each top Ge atom; the site: 1; the bond: to *Ge (a back bond); the atom's end groups: F₃; the atom's bonds to the solid: 1; the atom that the radical attacks: the reacting one; the earlier steps: 2 × F₂)", "what_changes": "the etchant", "here": "Br"}, {"series": "A radical breaks one of a surface atom's bonds (the etchant: Br; the atom's end groups: F₃; the atom's bonds to the solid: 1; the atom that the radical attacks: the reacting one; the earlier steps: 2 × F₂; the kind of bond: one to the solid)", "what_changes": "the surface and its site", "here": "Ge(111), with one F on each top Ge atom; site 1; (*Ge)GeF₃; bond to *Ge (a back bond)"}, {"series": "A radical breaks one of a surface atom's bonds (the etchant: Br; the surface: Ge(111), with one F on each top Ge atom; the site: 1; the atom's end groups at first: F; the atom that the radical attacks: the reacting one; the kind of bond: one to the solid; the earlier steps' gas: F₂)", "what_changes": "the number of earlier steps on that atom", "here": "2, (*Ge)GeF₃, bond to *Ge (a back bond)"}], "method": {"slab": "The slab was cut from the bulk crystal, with 3 bilayers and an H-capped back. The lowest bilayer and its H are held. For this record DFT relaxed all but the 27 held atoms of the slab's 76 (Ge₅₄H₉F₁₃), in a periodic cell of 12.00 by 12.00 Å at 120° (1.25 nm²) that is 25 Å high.", "dft": "Plane-wave PAW DFT, with a cutoff of 570 eV (around which the plane waves fade out), a 2×2 mesh of k-points shifted from Γ by 0.5 and 0.5 of a step, Gaussian smearing of 0.01 eV and a dipole correction. Each gas is one molecule in a box, at the same cutoff. Structures were converged on r²SCAN+rVV10's own forces, to 0.03 eV/Å unless a doubt says otherwise, by our optimiser, in which a learned potential only chooses the next point. Each energy is then a single point with a search for lower electronic states, magnetic ones included. The values in HSE06-D3(BJ), rev-vdW-DF2 and RPBE are such single points on r²SCAN+rVV10's structures, and not those methods' own minima or saddles. RPBE has no dispersion term, so can put a state that dispersion binds, as it does a large adsorbed molecule, far too high.", "search": "Paths were searched with the potential PET-MAD (PET-MAD-S 1.6, learned from r²SCAN without spin), with D3(BJ) added. From 1 choice of reacting atoms it relaxed 95 poses with the bonds half made, tried to climb from 4 of them to saddles, and drove the bonds from 26 other starts, and found 5 paths, repeats included. 3 of the lowest paths were then tried in DFT. A path, or another reaction altogether, may exist. Beside those counts, a second search from 21 new starts, with another learned potential, offered DFT one further path. Paths that begin after some other reaction were refused. That was so for 16 of the first search's tries, so another reaction may come first. The lowest product was also sought by a second search, from new starts. In a further try DFT led the etchant to the bond along 5 open lines, which PET-MAD had helped to choose. On a line, one of the etchant's atoms was held near points 0.2 Å apart while the rest relaxed roughly, and was then let go. Saddles were sought freely from the humps of any line that ended as asked. Of 5 starts, 3 gave the step's new bonds with no other change, and 2 took the etchant to another atom or bond. That gave no whole path that could be used.", "zero_point_terms": "They are harmonic, from the vibrations of 9 atoms at and around the reacting bonds, with all the others held.", "warnings": "The optimiser's points go through the program's interface for dynamics, which can warn of a trajectory's energy whenever the search jumps to an unrelated structure. A real change of electronic state at a given structure shows against its single point, and is then listed as a doubt."}, "known_errors": ["For five abstractions of H from silanes and germane by H or Br atoms in the gas, whose measured activation energies are 0.03 to 0.22 eV, r²SCAN+rVV10 and HSE06-D3(BJ) gave no barrier, and CCSD(T) on r²SCAN+rVV10's paths was 67% too low, so all missed our mark. The highest step of one atom's removal didn't predict the measured activation energies of eight whole etches of Si and SiO₂, and missed our mark. Three of those, all by halogens or their atoms, had a stage for which no path to a stable product was found, and the other five were off by 0.8 eV on average (about 80%).", "In a random 44 steps with a whole barrier, a harder search from another seed moved that by a mean 0.04 eV (3%), and lowered no highest saddle by over 0.05 eV, but in two it found only a barrier 0.3 or 0.5 eV (5 or 48%) higher. Of eight with a partial or stray path, it lowered one by 1.05 eV (75% of those barriers' mean). Of 11 with no barrier, it gave a saddle in one. ", "Energies are electronic ones, extrapolated to no smearing, with no zero-point, thermal or entropy terms and no spin–orbit coupling. They hold for this slab and coverage, and the slab's size wasn't varied for this case.", "A surface that earlier steps prepared may not be in its lowest form. ", "So the lack of a path doesn't show that this step is hard.", "The earlier steps leave the group in a pit, where its neighbours' new atoms can press on it, and its leaving relieves that strain. "], "doubts": ["Semilocal DFT spreads an unpaired electron too widely, which usually lowers a radical's barriers, and can remove them.", "Spin–orbit coupling is left out. It lowers a free halogen atom more than a bound one, so energies from the gas are too low, slightly for Cl and most for I.", "In the surface before the step F76 lies 2.4 Å under Ge46, where it may not get directly from the gas.", "Some of these results are doubtful; see the notes after them."], "reacting_bonds": {"mechanism_searched": "The radical binds to the reacting Ge atom, and the bond parts. An attack on the bond's other atom is another step.", "where_the_product's_search_began": "directly", "bonds_to_form": ["Ge46–Br77"], "bonds_to_break": ["Ge46–Ge37"]}, "outcome": "No path for this step was found, so the barrier is unknown. The search ended thus: “The etchant had already reacted where the path began.” The product is the lowest that a separate search with the potential found, relaxed by DFT. One line along which DFT led the etchant did end with the step's bonds made and parted, though it gave no saddle that leads there. In r²SCAN+rVV10 its rough points rose by up to 0.15 eV, and its top lay at +0.02 eV from the reactants apart. So from that line's start the barrier is probably no higher than that rise.", "values": [{"quantity": "barrier", "definition": "No path was found.", "eV": null}, {"quantity": "reaction energy", "definition": "The energy of the products apart less that of the reactants apart. It's negative where the step releases energy.", "eV": {"r²SCAN+rVV10": -1.35, "HSE06-D3(BJ)": -1.44, "rev-vdW-DF2": -1.5, "RPBE": -2.3}, "agreement": "The slab's 3 methods with dispersion agree on the sign, and span 0.15 eV, or 11% of r²SCAN+rVV10's value. RPBE, without dispersion, has the same sign as r²SCAN+rVV10.", "zero_point_term_to_add_eV": {"r²SCAN+rVV10": 0.0}}], "notes": ["rev-vdW-DF2's values are less sure, since the program warned of the surface after the step (changed spin)."], "states": {"about": "All of these are r²SCAN+rVV10's, unless a key names another method. An atom's number is its place in the cell, and a bonded neighbour is any atom within about 1.3 times the sum of the covalent radii, which at a saddle can be a mere contact. Bader's charges are left out where their basins were doubtful, and on a slab with covalent bonds between like atoms, where their signs can mislead. Löwdin's are on another scale, and are too positive by the electrons that their orbitals miss, as their mean shows. Atoms' moments are Hirshfeld's. A slab's gap and edges are those of the whole thin slab at its k-points, surface states and underside included, so they aren't the material's own. Those points omit Γ, so they can overstate even the slab's gap, and serve only to compare states. Where a molecule has no bound empty level, its LUMO is a state of its box. The dipole is the whole cell's, and is positive where its positive end is on top.", "in_order": [{"state": "the surface before the step", "is": "a minimum", "lengths_Å": {"Ge46–Ge37": 2.46}, "bonded_neighbours_Å": {"Ge37": "Ge47 2.42, Ge52 2.43, Ge46 2.46, Ge28 2.54", "Ge46": "F64 1.70, F73 1.73, F75 1.74, Ge37 2.46"}, "loewdin_charges_e": {"Ge37": -0.01, "Ge46": 1.5, "mean of all atoms": 0.03}, "gap_eV": {"r²SCAN+rVV10": 1.49, "HSE06-D3(BJ)": 1.86}, "band_edges_from_the_vacuum_eV": {"r²SCAN+rVV10": {"highest_filled": -7.62, "lowest_empty": -6.13}, "HSE06-D3(BJ)": {"highest_filled": -7.94, "lowest_empty": -6.08}}, "dipole_e_Å": -2.01}, {"state": "the arriving gas", "is": "an atom of Br", "bonded_neighbours_Å": {"Br77": "none"}, "loewdin_charges_e": {"Br77": 0.01, "mean of all atoms": 0.01}, "moments_muB": {"molecule": 1.0, "Br77": 1.0}}, {"state": "the surface after the step", "is": "a minimum", "bonded_neighbours_Å": {"Ge37": "Ge47 2.42, Ge52 2.44, Ge28 2.45"}, "loewdin_charges_e": {"Ge37": 0.08, "mean of all atoms": 0.03}, "moments_muB": {"cell": 1.0, "Ge37": 0.47}, "gap_eV": {"r²SCAN+rVV10": 0.67, "HSE06-D3(BJ)": 1.02}, "band_edges_from_the_vacuum_eV": {"r²SCAN+rVV10": {"highest_filled": -7.33, "lowest_empty": -6.66}, "HSE06-D3(BJ)": {"highest_filled": -7.62, "lowest_empty": -6.59}}, "dipole_e_Å": -1.84}, {"state": "the leaving gas", "is": "a molecule of GeBrF₃", "lengths_Å": {"Ge46–Br77": 2.23}, "bonded_neighbours_Å": {"Ge46": "F64 1.70, F75 1.70, F73 1.70, Br77 2.23", "Br77": "Ge46 2.23"}, "loewdin_charges_e": {"Ge46": 1.72, "Br77": -0.1, "mean of all atoms": 0.05}, "homo_lumo_gap_eV": {"r²SCAN+rVV10": 5.82, "HSE06-D3(BJ)": 6.77}}]}, "structures": {"about": "Positions in Å of the reacting groups and the atoms that hold them, with the vacuum along +z. The minima and saddles are r²SCAN+rVV10's. The slab is periodic in its plane, so two bonded atoms may be printed a cell apart.", "the surface before the step": "Ge28 2.05 8.03 11.75; Ge37 1.82 8.09 14.28; Ge46 3.15 7.31 16.20; Ge47 1.96 10.44 14.85; Ge52 -0.28 7.01 14.84; F64 2.43 7.90 17.63; F73 3.35 5.62 16.53; F75 4.77 7.94 16.31", "the surface after the step": "Ge28 2.01 8.07 11.66; Ge37 2.08 7.97 14.11; Ge47 2.17 10.28 14.82; Ge52 -0.05 7.00 14.80"}, "notes_on_the_results": {"doubts": ["One of the potential's lowest adsorbed complexes reacted as DFT relaxed it, by this step or another, so there may be a way with no barrier."]}, "run_times": ["r²SCAN+rVV10 relaxation, with the learned potential PET-MAD choosing the steps, 14 runs (72 to 77 atoms): 61 to 1,839 s each on 16 vCPUs (AMD EPYC, Intel Xeon).", "r²SCAN+rVV10 single point, with a search for lower electronic states, 17 runs (72 to 77 atoms): 125 to 731 s each on 16 vCPUs (AMD EPYC, AMD EPYC 9755, Intel Xeon, Intel Xeon 6975P-C, Intel Xeon Platinum 8259CL).", "search for the lowest product with the learned potential PET-MAD and D3(BJ), 4 runs (74 to 77 atoms): 96 to 456 s each on 16 vCPUs (AMD EPYC, Intel Xeon).", "r²SCAN+rVV10 relaxation of a molecule in the DFT code, with the learned potential PET-MAD choosing the steps, 4 runs (1 to 5 atoms): 16 to 313 s each on 8 vCPUs (AMD EPYC, AMD EPYC 9755, Intel Xeon).", "r²SCAN+rVV10 single point of a molecule in the DFT code, with a search for lower electronic states, 4 runs (1 to 5 atoms): 18 to 397 s each on 8 vCPUs (AMD EPYC, AMD EPYC 9755, Intel Xeon).", "relaxations with the learned potential PET-MAD and D3(BJ) (76 atoms): 165 s on 8 vCPUs (AMD EPYC).", "search for the step's paths with the learned potential PET-MAD and D3(BJ), 2 runs (77 atoms): 885 to 5,153 s each on 16 vCPUs (AMD EPYC).", "starts for a second search with the learned potential PET-MAD and D3(BJ), 2 runs (77 atoms): 156 to 267 s each on 8 vCPUs (AMD EPYC).", "searches for saddles and their ends with a learned potential, and not DFT, 2 runs (77 atoms): 10 to 58 s each on one shared H100.", "single points on a second search's paths with the learned potential PET-MAD and D3(BJ), 2 runs (77 atoms): 49 to 61 s each on 4 vCPUs (AMD EPYC).", "r²SCAN+rVV10 search for saddles and their ends in the DFT code, with the learned potential PET-MAD choosing the steps, 3 runs (77 atoms): 10,183 to 24,132 s each on 16 vCPUs (AMD EPYC, Intel Xeon, Intel Xeon Platinum 8259CL).", "first guesses at the step's saddles with the learned potential PET-MAD and D3(BJ) (77 atoms): 207 s on 16 vCPUs (Intel Xeon).", "relaxations with a learned potential, and not DFT (72 atoms): 4 s on one shared H100.", "checks of the proposed structures with the learned potential PET-MAD and D3(BJ) (77 atoms): 34 s on 8 vCPUs (Intel Xeon).", "rev-vdW-DF2 single point of a molecule in the DFT code, with a search for lower electronic states, 2 runs (1 to 5 atoms): 50 to 193 s each on 8 vCPUs (AMD EPYC 9755, Intel Xeon).", "RPBE single point of a molecule in the DFT code, with a search for lower electronic states, 2 runs (1 to 5 atoms): 28 to 119 s each on 8 vCPUs (Intel Xeon).", "HSE06-D3(BJ) single point of a molecule in the DFT code, with a search for lower electronic states, 2 runs (1 to 5 atoms): 64 to 175 s each on 8 vCPUs (Intel Xeon).", "rev-vdW-DF2 single point, with a search for lower electronic states, 4 runs (72 to 77 atoms): 93 to 621 s each on 16 vCPUs (AMD EPYC, Intel Xeon, Intel Xeon 6975P-C, Intel Xeon Platinum 8259CL).", "RPBE single point, with a search for lower electronic states, 4 runs (72 to 77 atoms): 112 to 368 s each on 16 vCPUs (AMD EPYC, AMD EPYC 9755, Intel Xeon, Intel Xeon 6975P-C).", "HSE06-D3(BJ) single point, with a search for lower electronic states, 3 runs (72 to 77 atoms): 24 to 28 s each on one H100.", "r²SCAN+rVV10 force constants by finite differences in the DFT code, 7 runs (72 to 77 atoms): 503 to 3,886 s each on 16 vCPUs (AMD EPYC, AMD EPYC 9755, Intel Xeon, Intel Xeon 6975P-C, Intel Xeon Platinum 8259CL).", "r²SCAN+rVV10 force constants by finite differences in the DFT code, 2 runs (1 to 5 atoms): 215 to 262 s each on 8 vCPUs (AMD EPYC 9755, Intel Xeon).", "HSE06-D3(BJ) single point, with a search for lower electronic states (76 atoms): 1,566 s on 16 vCPUs (Intel Xeon).", "rev-vdW-DF2 single points on 3 structures in the DFT code, with a search for lower electronic states (77 atoms): 669 s on 16 vCPUs (AMD EPYC 9755).", "RPBE single points on 3 structures in the DFT code, with a search for lower electronic states (77 atoms): 541 s on 16 vCPUs (AMD EPYC 9755).", "HSE06-D3(BJ) single points on 3 structures in the DFT code, with a search for lower electronic states (77 atoms): 85 s on one H100.", "single points of a molecule or a capped cluster in HSE06-D3(BJ), ωB97M-V, r²SCAN+rVV10, in a triple-zeta basis, in the DFT code, 2 runs (35 to 36 atoms): 68 to 673 s each on 16 vCPUs (Intel Xeon 6975P-C).", "single points of a molecule or a capped cluster in HSE06-D3(BJ), ωB97M-V, r²SCAN+rVV10, in a triple-zeta basis, in the DFT code (1 atoms): 3 s on 8 vCPUs (AMD EPYC).", "search for open lines to the bond with the learned potential PET-MAD and D3(BJ) (77 atoms): 882 s on 16 vCPUs (AMD EPYC).", "r²SCAN+rVV10 search for a direct attack in the DFT code, with the learned potential PET-MAD choosing the steps, 5 runs (77 atoms): 3,835 to 17,494 s each on 16 vCPUs (AMD EPYC 9755, Intel Xeon 6975P-C)."]}